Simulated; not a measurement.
{"formula": "Ti3P", "space_group": "P4_2/n", "property": "Bader charges", "method": {"name": "r²SCAN, with Bader's analysis of the density", "program": "our DFT code", "known_error": "In our tests on over 100 crystals, our DFT code's and VASP's mean charges of an element differed by 0.01 e in the median, and by about 0.3 e at most, in perchlorates, where our DFT code's match a calculation with all the electrons."}, "notes": ["Sites are numbered by element in the order of the structure's list, and are given only where an element's atoms differ by 0.05 e or more.", "A Bader charge is not an oxidation state: in a salt it's usually smaller, and in an alloy it also counts how the atoms share the space.", "Our own script averages the atoms' charges, and gives any maximum of the density on a bond between two like atoms of a non-metal or metalloid to those atoms.", "Electrons between the atoms, as in an electride, count as an atom's unless the density has a maximum there."], "caution": "The crystal's structure or ground state is in some doubt; see the notes after the results.", "structure": {"origin_choice": 2, "cell": {"a": 9.935, "c": 4.981}, "sites": [["Ti", "8g", 0.0338, 0.5695, 0.2393], ["Ti", "8g", 0.1103, 0.2211, 0.0317], ["Ti", "8g", 0.1425, 0.6665, 0.7141], ["P", "8g", 0.0437, 0.2082, 0.5367]], "relaxed_in": "r²SCAN", "starting_structure": "a calculated one from the Materials Project"}, "values": {"mean_charges_e": {"Ti": 0.74, "P": -2.22}, "charges_of_unlike_sites_e": {"Ti1": 0.63, "Ti2": 0.92, "Ti3": 0.67}, "mean_basin_volumes_Å3": {"Ti": 13.3, "P": 21.5}}, "ground_state": {"method": "r²SCAN", "program": "our DFT code", "energy_above_hull_meV_per_atom": 0, "magnetic_order": "antiferromagnetic"}, "notes_on_the_results": {"notes": ["The remaining notes are on the crystal's structure and ground state.", "Only some starts reach its moments, and DFT often gives such a metal moments that the real one lacks, so this one's may not be real."]}, "run_times": {"this_property": ["Our DFT code, r²SCAN single point with Bader charges (32 atoms, 180 k-points, spin-polarised): 4.7 min on 16 vCPUs (AMD EPYC)."]}}